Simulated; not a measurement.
{"formula": "Cs2KAuO2", "space_group": "P4_2/mnm", "property": "band gap", "method": {"name": "HSE06, without phonons or spin–orbit coupling, but for the values that name the coupling", "program": "dft", "known_error": "In our tests on 150 semiconductors to which it gave 1 to 4 eV, HSE06 missed the measured gap by 0.3 eV on average, and was up to about 1 eV too narrow in ionic ones."}, "notes": ["HSE06's band edges were sought on its k-mesh, at points where the ground state's bands lie at or near their edges, and where its own levels pointed to a narrower gap. So a place that symmetry doesn't fix is usually taken from those bands, and is only rough.", "The change that spin–orbit coupling makes to the gap is from HSE06 made self-consistent with it.", "Coordinates of k are in the reciprocal axes of the conventional cell."], "values": {"band_gap_eV": 2.71, "gap_type": "indirect", "valence_top_at": "Γ", "conduction_bottom_at": "near k = (0, 0, 0.36)", "least_direct_gap_eV": 2.82, "least_direct_gap_at": "near k = (0, 0, 0.31)", "band_gap_with_spin_orbit_eV": 2.67, "least_direct_gap_with_spin_orbit_eV": 2.76}, "structure": {"cell": {"a": 6.37, "c": 7.76}, "sites": [["Cs", "4d", 0, 0.5, 0.25], ["K", "2a", 0, 0, 0], ["Au", "2b", 0, 0, 0.5], ["O", "4f", 0.2776, 0.2776, 0]], "relaxed_in": "r²SCAN+rVV10", "starting_structure": "a calculated one, made by putting other elements into a structure from the Materials Project or the Crystallography Open Database and relaxing it with the learned potential PET-OMat"}, "ground_state": {"method": "r²SCAN+rVV10", "program": "dft", "energy_above_hull_meV_per_atom": 39, "band_gap_eV": 1.79, "band_gap_with_spin_orbit_eV": 1.75, "magnetic_order": "none"}, "notes_on_the_results": {"notes": ["At their nearest, the two edges' k-points lie 0.29 Å⁻¹ apart."]}, "run_times": {"this_property": ["HSE06 single point with band energies, 2 runs (12 atoms): 13 s (3×3×3 k-mesh, bands at 1 k-point) and 24 s (32 k-points, bands at 3 k-points) on 16 vCPUs (Intel Xeon).", "HSE06+SOC single point with band energies (12 atoms, 3×3×3 k-mesh, bands at 1 k-point): 61 s on 32 vCPUs (Intel Xeon).", "Together these used 42 vCPU-minutes."]}}